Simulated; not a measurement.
{"formula": "Ir4PdB4", "space_group": "P-1", "property": "plasma frequency and Fermi velocity", "method": {"name": "r²SCAN", "program": "The DFT code and BoltzTraP2 26.3.1", "known_error": "In our tests on 28 metals, its plasma frequencies missed the measured ones by 13% in the median and were mostly too high, most of all in the magnets Fe and FeSn, at 1.7 and 2.6 times the measured."}, "notes": ["BoltzTraP2 interpolated the bands from 2692 irreducible k-points. The sums over the Fermi surface are at 300 K, without spin–orbit coupling. The plasma frequency is Drude's, unscreened. All electrons are taken to have one mean free path λ, which isn't calculated. Correlations that make electrons heavier are left out."], "structure": {"cell": {"a": 3.971, "b": 5.599, "c": 5.637, "alpha": 94.36, "beta": 104.84, "gamma": 106.41}, "sites": [["Ir", "2i", 0.1619, 0.4481, 0.8244], ["Ir", "2i", 0.4596, 0.2426, 0.499], ["Pd", "1a", 0, 0, 0], ["B", "2i", 0.0591, 0.8872, 0.4033], ["B", "2i", 0.2831, 0.4054, 0.1973]], "relaxed_in": "r²SCAN", "starting_structure": "a calculated one from the Alexandria database"}, "values": {"plasma_frequency_eV": 3.17, "rms_fermi_velocity_1e5_m_per_s": 3.79, "resistivity_times_mean_free_path_1e-16_ohm_m2": 20.6, "lowest_plasma_frequency_eV": 2.58, "highest_plasma_frequency_eV": 3.61, "resistivity_times_mean_free_path_along_best_axis_1e-16_ohm_m2": 16.3, "resistivity_times_mean_free_path_along_worst_axis_1e-16_ohm_m2": 31.7}, "ground_state": {"method": "r²SCAN", "program": "dft", "energy_above_hull_meV_per_atom": 31, "magnetic_order": "none"}, "notes_on_the_results": {"notes": ["The plasma frequency is 3.61 eV at 23° from [10−1], 3.22 at 11° from [101] and 2.58 at 5° from b, with a root mean square of 3.17. On their own k-mesh, these sums have 0.34 states per eV and atom at the Fermi level.", "The resistivity times λ is 16.3 × 10⁻¹⁶ Ω m² at 21° from a, 19.1 at 17° from the normal to the ab plane and 31.7 at 5° from b, with a harmonic mean of 20.6."]}, "run_times": {"this_property": ["r²SCAN single point with band energies, 6 runs (9 atoms, 432 k-points): from 12 s (bands at 1,029 k-points) to 23 s (bands at 1,346 k-points) on 16 vCPUs (AMD EPYC), summing to 1.7 min.", "BoltzTraP2, band interpolation and Boltzmann transport, 3 runs (9 atoms): from 3 s (3 bands, 338 irreducible k-points) to 36 s (4 bands, 2,692 irreducible k-points) on 4 vCPUs (AMD EPYC), summing to 44 s.", "Together these used 30 vCPU-minutes."]}}